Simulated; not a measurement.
{"formula": "Cs2KPb2Cl7", "space_group": "I4/mmm", "property": "relaxed structure and formation energy", "method": {"name": "r²SCAN+rVV10", "program": "dft"}, "notes": ["A learned potential took the relaxation's first steps, and DFT finished it. No distortion of lower symmetry was looked for, except any that an order of spins or orbitals brings, so the crystal may be unstable against one.", "The values with spin–orbit coupling rest on a further run, with no atom moved. All the others leave it out. In our tests on four compounds of Pb, formation energies lay 0.12 eV per atom below measured enthalpies on average without the coupling, and 0.03 below with it.", "The hull is built from a list of measured and predicted phases of these elements, in the same method. Most of those were relaxed by a learned potential and then loosely by DFT, which in a few left the potential's cell as it was.", "Without spin–orbit coupling, which lowers free atoms of Tl, Pb, Bi and Po, the cohesive energy is too high.", "A label such as Cl1 counts that element's sites, in the structure's order.", "The formation energy is relative to bcc Cs, bcc K, fcc Pb and Cl₂ molecules.", "Our list of phases has no other structure of this formula, so none was compared.", "Without spin–orbit coupling, the gap in r²SCAN+rVV10 of a halide of Tl or Pb is typically about 10% too narrow.", "With spin–orbit coupling a gap in r²SCAN+rVV10 is usually too narrow, so it needn't be nearer the real one than the gap without."], "values": {"formation_energy_eV_per_atom": -1.839, "energy_above_hull_meV_per_atom": 73, "cohesive_energy_eV_per_atom": 3.33, "band_gap_eV": 2.83, "gap_is_direct": true, "least_direct_gap_eV": 2.83, "density_g_per_cm3": 3.68, "volume_Å3_per_atom": 36.41, "magnetic_order": "none", "formation_energy_with_spin_orbit_eV_per_atom": -1.79, "band_gap_with_spin_orbit_eV": 1.81, "least_direct_gap_with_spin_orbit_eV": 1.81, "dimensions_of_bonding": 3, "is_polar": false, "nearest_neighbours_Å": {"Pb–Cl": 2.8, "Cs–Cl": 3.36, "K–Cl": 3.78}, "neighbours": {"Cs": "9 Cl (1 at 3.36, 4 at 3.72 and 4 at 4.00 Å)", "K": "12 Cl (8 at 3.78 and 4 at 3.95 Å) [KCl₁₂ cuboctahedron]", "Pb": "6 Cl (4 at 2.80, 1 at 2.81 and 1 at 2.84 Å) [PbCl₆ octahedron, angles 85 to 95°]", "Cl1": "2 Pb at 2.81 Å (180° apart) and 4 K at 3.95 Å", "Cl2": "1 Pb at 2.84 Å and 5 Cs (1 at 3.36 and 4 at 4.00 Å)", "Cl3": "2 Pb at 2.80 Å (169° apart), 2 Cs at 3.72 Å and 2 K at 3.78 Å"}, "lowest_mixture_of_other_formulas": [{"formula": "CsPb2Cl5", "space_group": "I4/mcm", "share_of_atoms": 0.444, "formation_energy_eV_per_atom": -1.71, "structure_is_from": "the Materials Project"}, {"formula": "Cs4PbCl6", "space_group": "R-3c", "share_of_atoms": 0.306, "formation_energy_eV_per_atom": -2.113, "structure_is_from": "the Materials Project"}, {"formula": "K3PbCl5", "space_group": "Pnma", "share_of_atoms": 0.25, "formation_energy_eV_per_atom": -2.026, "structure_is_by_analogy": true}], "energy_above_that_mixture_meV_per_atom": 73}, "structure": {"cell": {"a": 5.583, "c": 28.037}, "sites": [["Cs", "4e", 0, 0, 0.1787], ["K", "2a", 0, 0, 0], ["Pb", "4e", 0, 0, 0.3997], ["Cl", "2b", 0, 0, 0.5], ["Cl", "4e", 0, 0, 0.2985], ["Cl", "8g", 0, 0.5, 0.091]], "relaxed_in": "r²SCAN+rVV10", "before_relaxation": {"source": "a calculated one from the Alexandria database", "space_group": "I4/mmm", "cell": {"a": 5.702, "c": 28.653}, "sites": [["Cs", "4e", 0, 0, 0.1811], ["K", "2a", 0, 0, 0], ["Pb", "4e", 0, 0, 0.4], ["Cl", "2b", 0, 0, 0.5], ["Cl", "4e", 0, 0, 0.3003], ["Cl", "8g", 0, 0.5, 0.0941]]}}, "notes_on_the_results": {"notes": ["Through its 6 Cl, Pb shares corners with 5 Pb (Pb–Cl–Pb 169 to 180°). That count leaves out Cs and K.", "No moments survive from a start with parallel spins.", "The band gap is direct, at the zone-boundary point k = (0.5, 0.5, 0). Here k is in the reciprocal axes of the conventional cell."], "on_the_method": {"known_error": "On compounds with a large volume per atom in our tests, it missed measured formation enthalpies by 0.06 eV per atom and volumes by 1.7% on average. Its competing phases and elements may have used any of our builds. Put on one zero, their energies agreed within 0.13 meV per atom in nine of ten, but about one magnetic run in fifty ended in another state."}}, "run_times": {"relaxation_and_ground_state": ["The learned potential PET-MAD, first guess at the structure, which DFT may not use (12 atoms): 9 s on 4 vCPUs (Intel Xeon).", "r²SCAN+rVV10 single point, 2 runs (12 atoms, 25 k-points): 7 s and 14 s (spin-polarised) on 4 vCPUs (Intel Xeon).", "r²SCAN+rVV10 relaxation (12 atoms, 25 k-points, 8 steps): 29 s on 4 vCPUs (Intel Xeon).", "r²SCAN+rVV10 relaxation (12 atoms, 100 k-points, 2 steps): 6 s on 16 vCPUs (Intel Xeon).", "r²SCAN+rVV10 single point with band energies (12 atoms, 25 k-points, bands at 29 k-points): 8 s on 16 vCPUs (Intel Xeon).", "r²SCAN+rVV10 single point with band energies (12 atoms, 25 k-points, bands at 7 k-points): 13 s on 4 vCPUs (Intel Xeon).", "r²SCAN+rVV10+SOC single point with band energies, 2 runs (12 atoms, 25 k-points): 12 s (with a search for the band edges over many further k-points) and 15 s (bands at 6 k-points) on 16 vCPUs (Intel Xeon).", "Together these used 16 vCPU-minutes."]}}